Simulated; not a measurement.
{"formula": "Cu3SbS4", "space_group": "I-42m", "property": "Raman spectrum", "method": {"name": "harmonic modes at Γ, from force constants by perturbation theory in r²SCAN", "program": "The DFT code, with our own scripts for the modes and their symmetries", "known_error": "In our tests on 8 metals, half of 23 measured Raman lines were met within 2.1%, but three were 13 to 15% off."}, "notes": ["Only a few kinds of bond are examined in naming a mode's motion, so it may also stretch others.", "The lines' areas aren't calculated.", "The k-points can move a metal's low modes far: in our tests a denser mesh raised one by half in one metal, and made a large imaginary one real in another.", "The values leave out spin–orbit coupling.", "The remaining notes are on the crystal's structure and ground state.", "r²SCAN puts Cu's and Ag's filled d levels too high, so such a compound's gap is typically 0.6 to 1.1 eV too narrow, and can close."], "caution": "Some of these results are doubtful; see the notes after them.", "values": {"lines_allowed_by_symmetry": 14, "strongest_line_cm-1": null, "strongest_line_percent_of_area": null, "strongest_line_efficiency_1e-9_per_cm_per_sr": null, "total_efficiency_1e-9_per_cm_per_sr": null, "lines": [{"frequency_cm-1": 73, "symmetry": "E", "kinetic_energy_and_motion": "Cu 74%, S 16%"}, {"frequency_cm-1": 84, "symmetry": "B1", "kinetic_energy_and_motion": "Cu 89%"}, {"frequency_cm-1": 93, "symmetry": "E", "kinetic_energy_and_motion": "Cu 58%, Sb 28%"}, {"frequency_cm-1": 97, "symmetry": "B2", "kinetic_energy_and_motion": "Cu 54%, Sb 35%"}, {"frequency_cm-1": 143, "symmetry": "E", "kinetic_energy_and_motion": "Cu 86%"}, {"frequency_cm-1": 150, "symmetry": "B2", "kinetic_energy_and_motion": "Cu 81%"}, {"frequency_cm-1": 230, "symmetry": "E", "kinetic_energy_and_motion": "S 73%, Cu 24%; stretches Cu–S"}, {"frequency_cm-1": 233, "symmetry": "B2", "kinetic_energy_and_motion": "S 75%, Cu 21%; stretches Cu–S"}, {"frequency_cm-1": 247, "symmetry": "A1", "kinetic_energy_and_motion": "S 100%; stretches Sb–S"}, {"frequency_cm-1": 272, "symmetry": "E", "kinetic_energy_and_motion": "S 86%; stretches Cu–S"}, {"frequency_cm-1": 297, "symmetry": "A1", "kinetic_energy_and_motion": "S 100%; stretches Cu–S"}, {"frequency_cm-1": 298, "symmetry": "B1", "kinetic_energy_and_motion": "S 89%; stretches Cu–S"}, {"frequency_cm-1": 300, "symmetry": "E", "kinetic_energy_and_motion": "S 79%, Sb 21%; stretches Sb–S"}, {"frequency_cm-1": 316, "symmetry": "B2", "kinetic_energy_and_motion": "S 81%, Sb 19%; stretches Sb–S"}], "optical_modes_by_where_symmetry_allows_them": {"Raman": "2A1 + 2B1", "Raman and infrared": "4B2 + 6E", "neither Raman nor infrared": "A2"}}, "structure": {"cell": {"a": 5.373, "c": 10.735}, "sites": [["Cu", "2a", 0, 0, 0], ["Cu", "4d", 0, 0.5, 0.25], ["Sb", "2b", 0, 0, 0.5], ["S", "8i", 0.2383, 0.2383, 0.1317]], "relaxed_in": "r²SCAN", "starting_structure": "a measured one from the Crystallography Open Database"}, "ground_state": {"method": "r²SCAN", "program": "dft", "energy_above_hull_meV_per_atom": 15, "magnetic_order": "none"}, "notes_on_the_results": {"notes": ["In r²SCAN the crystal has no gap, so any laser would be in resonance.", "A separate calculation of its harmonic spectrum, by frozen waves, found no imaginary mode at its own wavevectors."]}, "run_times": {"this_property": ["r²SCAN DFPT Γ-point phonons with their ground state (8 atoms, 600 k-points): 21 min on 16 vCPUs (Intel Xeon)."]}}